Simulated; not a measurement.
{"formula": "Mg5AgAu3", "space_group": "P6_3/mcm", "property": "optical response and colour of a metal", "method": {"name": "r²SCAN", "program": "dft", "known_error": "In our tests on 21 metals, its reflectance near 633 nm missed the measured one by 4 percentage points in the median, but by 19 to 28 in copper, TiN and AuAl₂, and in an earlier test by 38 in VN."}, "notes": ["The spectrum is that of independent particles, without local fields or spin–orbit coupling. The free electrons' damping isn't calculated, but taken as 0.1 eV. The transitions between bands are smeared by 0.1 eV, and their lifetimes, which would smooth peaks and dips, are left out.", "A reflectance is a flat surface's at normal incidence, and the colour is that of its mirror reflection in daylight. They and ε are means over polarisations. The film is free-standing and has that mean ε, and the sunlight is AM1.5G. The sphere is far smaller than the wavelength, and a value for a range is a mean over photon energy.", "r²SCAN puts the filled d bands of Au too high, so any transitions from them begin too low, in a true metal by some tenths of an eV.", "The lowest plasmon is taken as the first energy at which ε₁ rises through zero with an ε₂ under 2, or under 5 if that zero is sharp. The strongest peak of energy loss can lie far higher. Over 8 eV ε₁ often grazes zero, so the plasmon can be many eV wide, and another zero could have counted. Its energy hasn't been tested against measurement."], "values": {"unscreened_plasma_energy_of_free_electrons_eV": 6.26, "least_unscreened_plasma_energy_over_polarisations_eV": 6.12, "polarisation_of_plasmon_and_onset": "none, as they are those of the mean ε", "lowest_plasmon_eV": 8.34, "interband_onset_eV": null, "reflectance_percent": {"450 nm": 76, "550 nm": 82, "633 nm": 86, "650 nm": 86}, "permittivity_at_633_nm": {"ε1": -24, "ε2": 10}, "interband_ε2": {"0.5 eV": 120, "0.75 eV": 69, "1 eV": 52, "1.25 eV": 31, "1.5 eV": 21, "2 eV": 8.8, "3 eV": 5.3, "5 eV": 3.2}, "plasmonic_quality_−ε1/ε2_at_633_nm": 2.4, "colour_CIELAB": {"L*": 93, "a*": 1, "b*": 5, "C*": 5}, "sunlight_absorbed_by_an_opaque_piece_percent": 16, "daylight_through_a_10_nm_film_percent": 31, "width_of_hyperbolic_range_eV": 0.0, "absorption_of_a_small_sphere_in_water_um2_per_um3": {"400 to 700 nm": 15, "700 to 1350 nm": 1.7}, "mean_interband_ε2_from_800_to_2500_nm": 53}, "structure": {"cell": {"a": 8.105, "c": 5.755}, "sites": [["Mg", "4d", "1/3", "2/3", 0], ["Mg", "6g", 0.3032, 0, 0.25], ["Ag", "2b", 0, 0, 0], ["Au", "6g", 0.6358, 0, 0.25]], "relaxed_in": "r²SCAN", "starting_structure": "a calculated one from the Alexandria database"}, "ground_state": {"method": "r²SCAN", "program": "dft", "energy_above_hull_meV_per_atom": 18, "magnetic_order": "none"}, "notes_on_the_results": {"notes": ["The free electrons' plasma energy is 6.26 eV (6.1 across c and 6.5 along c). With the transitions between bands, the lowest plasmon lies at 8.34 eV, where the mean ε₁ rises through zero and ε₂, with the free electrons' part, is 1.5.", "The mean ε₂ of the transitions between bands is already over 1 at 0.3 eV, the lowest energy that is looked at, so no onset is given. A clear window, in which it stays under 1 just above the plasmon, is looked for only where the plasmon lies under 5 eV.", "At 633 nm, depending on the polarisation, it reflects 87% across c and 83% along c, a contrast of 3 points by the unrounded values.", "The absorption of a small sphere of it in water has no strong, clear peak between 0.5 and 5 eV, but rises to 140 μm² per μm³ by 5 eV. The sphere's plasmon needs ε₁ near −3.5 and a small ε₂."]}, "run_times": {"this_property": ["r²SCAN single point with independent-particle optics (18 atoms, 216 k-points, 224 bands, k·p interpolation between the k-points): 2.1 min on 4 vCPUs (AMD EPYC)."]}}